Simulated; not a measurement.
{"formula": "Si3N4", "space_group": "P31c", "property": "point defect", "of": {"defect": "N vacancy", "site": ["N", "2a", 0, 0, 0.2927]}, "method": {"name": "HSE06 supercell at one k-point, with the atoms relaxed from where r²SCAN left them after a search in PBEsol, and corrected for its size, with r²SCAN's changes of energy in a larger supercell of 168 atoms", "program": "VASP 6.6.1, with our DFT code for the band gap and the permittivities, and pydefect 0.10.1 for the correction", "known_error": "Seven anion vacancies' levels were 0.5 eV from measured ones on average; those tests had no larger supercell and no relaxation in the hybrid."}, "notes": ["An element's sites are numbered in the order in which the structure lists them.", "The remaining notes are on the crystal's structure and ground state.", "The gap in r²SCAN is typically 20 to 30% too narrow, by our tests."], "caution": "Some of these results are doubtful; see the notes after them.", "structure": {"cell": {"a": 7.752, "c": 5.62}, "sites": [["Si", "6c", 0.082, 0.5125, 0], ["Si", "6c", 0.0863, 0.8329, 0.2921], ["N", "2a", 0, 0, 0.2927], ["N", "2b", "1/3", "2/3", 0.9444], ["N", "6c", 0.0034, 0.6852, 0.0386], ["N", "6c", 0.0455, 0.3902, 0.2727]], "relaxed_in": "r²SCAN", "starting_structure": "a calculated one from the Materials Project"}, "values": {"host_band_gap_eV": 6.13, "stable_charges": [1, 0, -1, -2, -3], "transition_levels": [{"charges": "+1/0", "above_valence_band_eV": 2.61, "below_conduction_band_eV": 3.53}, {"charges": "0/-1", "above_valence_band_eV": 3.13, "below_conduction_band_eV": 3.0}, {"charges": "-1/-2", "above_valence_band_eV": 5.06, "below_conduction_band_eV": 1.07}, {"charges": "-2/-3", "above_valence_band_eV": 5.3, "below_conduction_band_eV": 0.84}], "capture_of_a_carrier": {"charge_before": -1, "captures": "hole", "zero_phonon_line_eV": 3.13, "relaxation_energy_eV": 1.01, "mean_phonon_energy_meV": 79, "huang_rhys_factor": 12.8, "classical_barrier_to_nonradiative_capture_eV": 1.13, "emission_peak_if_radiative_eV": 2.13, "emission_width_at_300_K_eV": 0.69}}, "ground_state": {"method": "r²SCAN", "program": "our DFT code", "energy_above_hull_meV_per_atom": 0, "magnetic_order": "none"}, "notes_on_the_results": {"notes": ["Charges from +3 to −3 were calculated, in a supercell of 84 atoms whose images lie 9.6 Å apart. There, at one mean-value k-point, away from Γ, VASP relaxed 54 defect structures with PBEsol, and then, with r²SCAN, the best at each charge that the defect held. A relaxation stops, often at its first step in the second functional, once it is predicted to gain under 4 meV more in the first or 8 meV in the second, and that gain is counted. One that runs out of steps may have up to 50 meV left. The size correction (after Kumagai and Oba) uses a static permittivity of 7.6 to 7.8 by axis. Each of three sites of N had its own search through the charges. The numbers here are for the site N1, on which the defect costs least in r²SCAN, to within 0.1 eV, in mid-gap. Of the four sites that N has, only three were calculated.", "VASP then relaxed the perfect cell and five of the defect's structures in HSE06, on the same lattice. The perfect cell's atoms moved by up to 0.01 Å, which gained 0.00 eV, and the defect's structures were given the same moves beforehand. The valence-band top is the perfect cell's highest level, moved by r²SCAN's step from its k-point to the true top, and the gap of 6.1 eV is HSE06's by our DFT code.", "With r²SCAN, VASP also relaxed the states that are stable or nearly so in a larger supercell, of 168 atoms whose images lie 13.4 Å apart, and corrected them likewise. That changed their energies by +0.01 eV at +1, −0.01 eV at 0, −0.03 eV at −1, +0.01 eV at −2 and +0.02 eV at −3. HSE06 wasn't run in that cell, and its energies at those charges are given the same changes.", "As the Fermi level rises through the gap, the defect's charge goes from +1 to 0, then −1, then −2, then −3. (+1/0) lies 2.61 eV above the valence-band top and 3.53 eV below the conduction-band bottom. (0/−1) lies 3.13 eV above the valence-band top and 3.00 eV below the conduction-band bottom. (−1/−2) lies 5.06 eV above the valence-band top and 1.07 eV below the conduction-band bottom. (−2/−3) lies 5.30 eV above the valence-band top and 0.84 eV below the conduction-band bottom.", "Counting from the valence-band top, the study from r²SCAN's energies, in the same gap, has (+1/0) at 2.65 eV; (0/−1) at 3.26 eV; (−1/−2) at 5.08 eV; (−2/−3) at 5.43 eV.", "At a charge of +1, its 3 nearest Si (at first 1.73 Å away) move by under 0.05 Å on average. At a charge of 0, with one unpaired electron and 57% of the atoms' spin on two Si, its 3 nearest Si (at first 1.73 Å away) move by up to 0.2 Å inwards. At a charge of −1, its 3 nearest Si (at first 1.73 Å away) move by up to 0.4 Å inwards. At a charge of −2, with one unpaired electron and 50% of the atoms' spin on two Si, its 3 nearest Si (at first 1.73 Å away) move by 0.1 to 0.3 Å inwards. At a charge of −3, its 3 nearest Si (at first 1.73 Å away) move about 0.25 Å inwards.", "The defect's own relaxation in HSE06 gained 0.01 eV at +1, 0.01 eV at 0, 0.01 eV at −1, 0.01 eV at −2 and 0.01 eV at −3.", "At a charge of −1 the defect can capture a hole from the valence-band top, which frees 3.13 eV. The atoms then move, by 1.6 amu^½ Å in mass-weighted distance, and give 1.01 eV to phonons, so the emission peaks at 2.13 eV. Of that relaxation, 0.23 eV is the correction for the cell's size, mostly for the ions' polarisation beyond it. The motion and its forces are only those within the cell. By the forces that set off that motion, the phonons' mean energy is 79 meV, and so the Huang–Rhys factor is 13. That makes the band 0.66 eV wide at half its height in the cold, and 0.69 eV at 300 K. The two states' parabolas cross 1.1 eV up, which is the classical barrier to capture without light. Any error in HSE06's gap passes into these energies. Stiff modes rule the phonons' mean energy, so the Huang–Rhys factor is a lower bound. In our one test, HSE06 put the emission of C in GaN 0.6 eV too low.", "The levels on the other sites are only for information, and are from r²SCAN's energies in the first supercell, counted from HSE06's valence-band top. On N3 it costs 0.11 eV more in mid-gap, and has (+1/0) at 2.74 eV; (0/−1) at 3.51 eV; (−1/−2) at 5.13 eV; (−2/−3) at 5.70 eV. On N4 it costs 0.30 eV more in mid-gap, and has (+1/0) at 2.76 eV; (0/−1) at 3.32 eV; (−1/−2) at 5.29 eV; (−2/−3) at 5.66 eV.", "HSE06 often makes so wide a gap too narrow, by a few tenths of an eV or, in the widest, by over 2 eV, so levels may lie further from one edge or both than is given, and one just inside the true gap may be missed.", "Another form of this crystal is 3 meV per atom lower, so this one may be unstable to a distortion that this supercell can't hold."]}, "run_times": {"this_property": ["Our DFT code, r²SCAN single point (28 atoms, 36 k-points): 8 s on 4 vCPUs (AMD EPYC).", "Our DFT code, HSE06 single point with band energies (28 atoms, 24 k-points, bands at 1 k-point): 51 s on 16 vCPUs (AMD EPYC).", "Our DFT code, r²SCAN single point with band energies (28 atoms, 80 k-points, bands at 4 k-points): 10 s on 4 vCPUs (AMD EPYC).", "Our DFT code, r²SCAN DFPT Γ-point phonons, permittivity and Born charges with their ground state (28 atoms, 36 k-points, 36-point k-mesh for the density and further k-points of its own for the field's response): 52 s on 16 vCPUs (AMD EPYC).", "pydefect, finite-size charge corrections, 66 runs: 1 to 4 s each on 4 vCPUs, summing to 2.5 min.", "Its runs, timed or not, include those on the perfect crystal, and the semilocal search for the defect's structures."]}}